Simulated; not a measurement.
{"formula": "LiAl(PO4)(OH)", "space_group": "P-1", "property": "Seebeck coefficient against doping and temperature", "of": {"carriers": "holes"}, "method": {"name": "Boltzmann equation at a constant relaxation time, on r²SCAN's bands with spin–orbit coupling", "program": "The DFT code and BoltzTraP2 26.3.1", "known_error": "In our only tests with gaps over 1 eV in r²SCAN, on three oxides and TiCoSb, whose gaps reach 2.2 eV, it fell short of all 14 measured coefficients, typically by a third."}, "notes": ["BoltzTraP2 interpolated the bands from 321 k-points that symmetry leaves distinct, and misses further points near the edges by about 1 meV.", "Each mass is that of one parabolic band with as many holes and the same conductivity or Seebeck coefficient.", "The values without an axis are for grains of all orientations side by side. In so low a symmetry the axes are the conductivity's principal ones, which are found anew at each doping and temperature.", "While one sign of carrier conducts, the coefficient depends on how the relaxation time changes with energy, and not on its length. The second set of values has scattering in proportion to the density of states, which in doped crystals missed measurements by more, nearly always falling short, and sometimes had the wrong sign.", "Doping only moves the Fermi level in the static crystal's bands, which is crude at 10²¹ per cm³. Phonon drag and polarons are left out, and whether the crystal can be so doped or so heated isn't calculated.", "The remaining notes are on the crystal's structure and ground state.", "The gap in r²SCAN is typically 20 to 30% too narrow, by our tests."], "caution": "Some of these results are doubtful; see the notes after them.", "values": {"net_doping_per_cm3": [1e+18, 1e+19, 1e+20, 1e+21], "seebeck_coefficient_microvolt_per_K": {"300 K": [737, 539, 341, 149], "600 K": [796, 598, 400, 202], "900 K": [831, 633, 434, 237]}, "seebeck_coefficient_with_scattering_by_density_of_states_microvolt_per_K": {"300 K": [703, 505, 309, 126], "600 K": [778, 580, 382, 188], "900 K": [816, 618, 420, 223]}, "seebeck_coefficient_by_axis_microvolt_per_K": {"best conducting": {"300 K": [734, 536, 338, 144], "600 K": [786, 588, 390, 190], "900 K": [817, 618, 420, 221]}, "second": {"300 K": [746, 548, 351, 164], "600 K": [822, 624, 426, 230], "900 K": [855, 657, 458, 260]}, "third": {"300 K": [739, 541, 343, 150], "600 K": [801, 603, 405, 209], "900 K": [858, 660, 462, 268]}}, "conductivity_over_relaxation_time_1e18_per_ohm_m_s": {"300 K": [0.0068, 0.068, 0.68, 6.3], "600 K": [0.0056, 0.056, 0.55, 5.2], "900 K": [0.0047, 0.047, 0.47, 4.5]}, "conductivity_over_relaxation_time_by_axis_1e18_per_ohm_m_s": {"best conducting": {"300 K": [0.014, 0.14, 1.4, 13], "600 K": [0.011, 0.11, 1.1, 10], "900 K": [0.0089, 0.088, 0.88, 8.3]}, "second": {"300 K": [0.0043, 0.043, 0.43, 4.1], "600 K": [0.0041, 0.041, 0.41, 4.0], "900 K": [0.0039, 0.039, 0.39, 3.8]}, "third": {"300 K": [0.0018, 0.018, 0.18, 1.7], "600 K": [0.0015, 0.015, 0.15, 1.4], "900 K": [0.0014, 0.014, 0.14, 1.3]}}, "fermi_level_below_the_valence_band_top_eV": {"300 K": [-0.16, -0.1, -0.04, 0.03], "600 K": [-0.38, -0.26, -0.14, -0.01], "900 K": [-0.61, -0.43, -0.25, -0.06]}, "conductivity_mass_in_electron_masses": {"300 K": [4.1, 4.1, 4.2, 4.4], "600 K": [5.1, 5.1, 5.1, 5.4], "900 K": [6.0, 6.0, 6.0, 6.3]}, "seebeck_mass_in_electron_masses": {"300 K": [6.6, 6.6, 6.6, 6.0], "600 K": [5.2, 5.2, 5.2, 4.9], "900 K": [4.6, 4.6, 4.5, 4.4]}, "highest_power_factor_over_relaxation_time_1e10_W_per_m_K2_s": {"300 K": 14, "600 K": 21, "900 K": 25}, "doping_at_that_power_factor_per_cm3": {"300 K": 7e+20, "600 K": 1e+21, "900 K": 1e+21}, "seebeck_coefficient_at_that_power_factor_microvolt_per_K": {"300 K": 173, "600 K": 202, "900 K": 237}, "gap_of_these_bands_eV": 6.75}, "structure": {"cell": {"a": 5.032, "b": 5.192, "c": 7.037, "alpha": 106.55, "beta": 109.33, "gamma": 97.93}, "sites": [["Li", "2i", 0.2508, 0.6088, 0.1837], ["Al", "1a", 0, 0, 0], ["Al", "1b", 0, 0, 0.5], ["H", "2i", 0.3407, 0.0703, 0.347], ["P", "2i", 0.3255, 0.6411, 0.7674], ["O", "2i", 0.1211, 0.673, 0.8905], ["O", "2i", 0.139, 0.9594, 0.2746], ["O", "2i", 0.2611, 0.7902, 0.6047], ["O", "2i", 0.3034, 0.3319, 0.6611], ["O", "2i", 0.3562, 0.2392, 0.0724]], "relaxed_in": "r²SCAN", "starting_structure": "a measured one from the Crystallography Open Database"}, "ground_state": {"method": "r²SCAN", "program": "dft", "energy_above_hull_meV_per_atom": 0, "magnetic_order": "none"}, "notes_on_the_results": {"notes": ["The bands have a gap of 6.75 eV, against a gap of 6.75 eV without spin–orbit coupling.", "Within 0.3 eV of their top, the valence bands have maxima at the zone-boundary point k = (0.5, 0, −0.5) (one valley), at the zone-boundary point k = (0.5, 0, 0) (one valley, 0.22 eV lower) and at the zone-boundary point k = (0, 0.5, 0) (one valley, 0.28 eV lower). Here k is in the reciprocal axes of the conventional cell. Valleys with a barrier of under 15 meV between them count as one.", "The highest power factor is sought among the dopings of 10¹⁷ to 10²¹ per cm³ that give the coefficient the carriers' own sign, and leave the Fermi level within 0.5 eV of the gap. At 600 and 900 K it is still rising at one of those limits."]}, "run_times": {"this_property": ["r²SCAN+SOC single point with band energies, 3 runs (18 atoms, 72 k-points): from 11 s (bands at 7 k-points) to 33 s (bands at 218 k-points) on 16 vCPUs (AMD EPYC), summing to 72 s.", "BoltzTraP2, band interpolation and Boltzmann transport (18 atoms, 8 bands, 321 irreducible k-points): 8 s on 4 vCPUs (Intel Xeon).", "BoltzTraP2, band interpolation and search for valleys (18 atoms, 8 bands, 321 irreducible k-points): 5 s on 4 vCPUs (Intel Xeon).", "Together these used 20 vCPU-minutes."]}}